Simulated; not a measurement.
{"formula": "Ti5Nb2Au", "space_group": "I4/mmm", "property": "orbital make-up of the electronic states", "method": {"name": "r²SCAN, with Löwdin's projections of the states", "program": "our DFT code", "known_error": "In our tests on 61 crystals, our DFT code and VASP agreed within 0.05 eV on a centre and 1 point on a share nine times in ten, but another choice of orbitals often changes a share by 10 to 60% of itself, and typically moves a centre by 0.1 eV, or by 0.3 for an early metal's d and 0.7 for a metal's p."}, "notes": ["Our DFT code projects the states on free atoms' orbitals, made orthogonal by Löwdin's method, and our own script averages over energy, so counts and shares are approximate.", "A shell's centre is the mean energy of the middle 80% of its filled states, over all its element's atoms, and its marks are the means around their 10% and 90% points. Its count includes its share of the bonds, so a formally empty shell has one too.", "Energies are from the Fermi level, and states are counted down to −12 eV, or −17 for Ti 3d and Nb 4d. A shell may have gaps between its marks, so its centre is a mean and needn't be a level. Weight in a distant band can pull a mark far out, and the centre too.", "Densities of states are of both spins, and are converged to about 5%, except beside narrow peaks and in dips. Those at the Fermi level are averaged over about 0.1 eV, so beside a steep edge they take in its tail.", "The rest of the states lies in shells that aren't named, such as most elements' outer s, or in no orbital, as between the atoms. Most metals' empty p shells aren't projected on, so their neighbours' counts and shares take in part of that weight.", "These states are calculated without spin–orbit coupling, which would split Au 5d.", "The remaining notes are on the crystal's structure and ground state.", "r²SCAN can give a metal moments that are too large, or that the real one lacks, and can choose the wrong order."], "caution": "The crystal's structure or ground state is in some doubt; see the notes after the results.", "structure": {"cell": {"a": 6.499, "c": 6.447}, "sites": [["Ti", "2a", 0, 0, 0], ["Ti", "8f", 0.25, 0.25, 0.25], ["Nb", "4c", 0, 0.5, 0], ["Au", "2b", 0, 0, 0.5]], "relaxed_in": "r²SCAN", "starting_structure": "a calculated one from the Alexandria database"}, "values": {"filled_shells": {"Ti 3d": {"electrons_per_atom": 2.9, "centre_eV": -1.25, "lower_mark_eV": -3.3, "upper_mark_eV": -0.2}, "Nb 4d": {"electrons_per_atom": 4.6, "centre_eV": -1.47, "lower_mark_eV": -3.1, "upper_mark_eV": -0.3}, "Au 5d": {"electrons_per_atom": 9.4, "centre_eV": -5.59, "lower_mark_eV": -5.8, "upper_mark_eV": -4.9}}, "states_at_the_fermi_level_per_eV_per_atom": 1.11, "mean_states_per_eV_per_atom_in_ranges_from_the_fermi_level": {"−1.5 to 0 eV": 1.35, "−0.3 to 0 eV": 1.36, "0 to 0.3 eV": 1.15, "0 to 1.5 eV": 0.98}, "shares_at_the_fermi_level_percent": {"Ti 3d": 62, "Nb 4d": 22, "Au 5d": 1, "the rest": 14}, "states_at_the_fermi_level_per_eV_per_atom_of_its_element": {"Ti 3d": 1.1, "Nb 4d": 1.0, "Au 5d": 0.11}}, "ground_state": {"method": "r²SCAN", "program": "our DFT code", "energy_above_hull_meV_per_atom": 93, "magnetic_order": "antiferromagnetic"}, "notes_on_the_results": {"notes": ["Within 1.5 eV of the Fermi level the density of states, per eV and atom and averaged over about 0.1 eV, is highest (1.94) at −1.00 eV. It stays above half of that from −1.23 to +0.72 eV. Within 1.5 eV of the Fermi level it is lowest (0.38) at +1.30 eV.", "The remaining notes are on the crystal's structure and ground state.", "In its magnetic order, a distortion shifts atoms by up to 0.03 Å, which is averaged out in the structure that is given."]}, "run_times": {"this_property": ["Our DFT code, r²SCAN single point with density of states (32 atoms, 108 k-points, 500-point k-mesh for the density of states, spin-polarised): 3.8 min on 16 vCPUs (Intel Xeon)."]}}